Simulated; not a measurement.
{"formula": "Er5C2Br9", "space_group": "P2_1/c", "property": "Bader charges", "method": {"name": "r²SCAN+rVV10, with Bader's analysis of the density", "program": "our DFT code", "known_error": "In our tests on ten compounds of lanthanides with 4f in the core, our DFT code's charge on the lanthanide was 0.03 to 0.08 e higher than VASP's, and no other element's differed by more."}, "notes": ["Sites are numbered by element in the order of the structure's list, and are given only where an element's atoms differ by 0.05 e or more.", "A Bader charge is not an oxidation state: in a salt it's usually smaller, and in an alloy it also counts how the atoms share the space.", "Our own script averages the atoms' charges, and gives any maximum of the density on a bond between two like atoms of a non-metal or metalloid to those atoms.", "The remaining notes are on the crystal's structure and ground state.", "Er is calculated as trivalent, with its 4f electrons held in the core, so their moment and levels are left out. Its PAW file is pslibrary's, regenerated with an added f projector that was set by agreement with VASP."], "caution": "The crystal's structure or ground state is in some doubt; see the notes after the results.", "values": {"mean_charges_e": {"Er": 1.87, "C": -1.51, "Br": -0.71}, "charges_of_unlike_sites_e": {"Br1": -0.75, "Br2": -0.69, "Br3": -0.74, "Br4": -0.68, "Br5": -0.73, "Br6": -0.7, "Br7": -0.72, "Br8": -0.68, "Br9": -0.68}, "mean_basin_volumes_Å3": {"Er": 15.1, "C": 14.6, "Br": 36.5}}, "structure": {"cell": {"a": 9.664, "b": 16.108, "c": 13.1, "beta": 121.3}, "sites": [["Er", "4e", 0.0018, 0.0565, 0.2628], ["Er", "4e", 0.0107, 0.6623, 0.7217], ["Er", "4e", 0.1647, 0.042, 0.0361], ["Er", "4e", 0.2192, 0.6864, 0.5539], ["Er", "4e", 0.3628, 0.5576, 0.8123], ["C", "4e", 0.072, 0.5294, 0.6697], ["C", "4e", 0.129, 0.589, 0.6182], ["Br", "4e", 0.086, 0.1993, 0.1712], ["Br", "4e", 0.0953, 0.0682, 0.6503], ["Br", "4e", 0.1016, 0.6911, 0.1406], ["Br", "4e", 0.2897, 0.1765, 0.9688], ["Br", "4e", 0.3092, 0.6827, 0.94], ["Br", "4e", 0.3116, 0.5676, 0.4429], ["Br", "4e", 0.317, 0.059, 0.4607], ["Br", "4e", 0.4775, 0.0659, 0.2397], ["Br", "4e", 0.484, 0.1821, 0.7457]], "relaxed_in": "r²SCAN+rVV10", "starting_structure": "a measured one from the Crystallography Open Database"}, "ground_state": {"method": "r²SCAN+rVV10", "program": "our DFT code", "energy_above_hull_meV_per_atom": 0, "magnetic_order_without_4f_moments": "none"}, "notes_on_the_results": {"notes": ["The remaining notes are on the crystal's structure and ground state.", "At its size, the gap in r²SCAN+rVV10 is typically 20 to 40% too narrow, by our tests, and can be under half the real one."]}, "run_times": {"this_property": ["Our DFT code, r²SCAN+rVV10 single point with Bader charges (64 atoms, 24 k-points): 2.7 min on 16 vCPUs (Intel Xeon)."]}}